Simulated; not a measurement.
{"formula": "Al5As3S3", "space_group": "Pmm2", "property": "electronic permittivity and Born charges", "method": {"name": "HSE06 perturbation theory, with the ions held, on the structure from r²SCAN", "program": "dft", "known_error": "In our tests of HSE06 on 19 crystals without moments, the electronic permittivity was typically 2% from the measured one, and at worst 35% too low."}, "notes": ["The indices and the reflectance, at normal incidence, hold well below the gap and above the vibrations, and the polarisability is by Clausius and Mossotti's relation. A single permittivity is a mean over directions, and the single index and the reflectance follow from the mean electronic permittivity. The principal indices are listed lowest first, and the birefringence is their spread.", "Tensors have x along a and y in the plane of a and b, and a Born tensor is that of the atom at its site's listed position, with a row for each direction of the field. An element's sites are numbered in the structure's order.", "The structure's stability wasn't tested in HSE06.", "The remaining notes are on the crystal's structure and ground state.", "The gap in r²SCAN is typically 20 to 30% too narrow, by our tests."], "caution": "Some of these results are doubtful; see the notes after them.", "values": {"electronic_permittivity": 5.96, "refractive_index": 2.44, "principal_refractive_indices": [2.39, 2.453, 2.478], "birefringence": 0.089, "reflectance_below_the_gap": 0.175, "electronic_polarisability_Å3_per_formula_unit": 37.4, "electronic_permittivity_tensor": [[6.14, 0, 0], [0, 5.71, 0], [0, 0, 6.02]], "born_charges_e": [{"site": "Al1", "mean": 1.93, "tensor": [[2.1, 0, 0], [0, 1.59, 0], [0, 0, 2.08]]}, {"site": "Al2", "mean": 2.7, "tensor": [[2.77, 0, 0], [0, 3.24, -0.57], [0, 0.62, 2.09]]}, {"site": "Al3", "mean": 2.17, "tensor": [[2.17, 0, 0], [0, 1.86, -0.03], [0, 0.04, 2.48]]}, {"site": "As1", "mean": -1.87, "tensor": [[-2.06, 0, 0], [0, -1.49, 0], [0, 0, -2.06]]}, {"site": "As2", "mean": -1.86, "tensor": [[-1.93, 0, 0], [0, -1.65, -0.07], [0, -0.19, -1.99]]}, {"site": "S1", "mean": -1.97, "tensor": [[-1.05, 0, 0], [0, -3.61, 0], [0, 0, -1.23]]}, {"site": "S2", "mean": -2.06, "tensor": [[-2.51, 0, 0], [0, -1.69, 0.69], [0, 0.44, -1.97]]}]}, "structure": {"cell": {"a": 3.878, "b": 11.617, "c": 5.583}, "sites": [["Al", "1a", 0, 0, 0], ["Al", "2g", 0, 0.3462, 0.0311], ["Al", "2h", 0.5, 0.1755, 0.5045], ["As", "1c", 0.5, 0, 0.2621], ["As", "2g", 0, 0.178, 0.7641], ["S", "1b", 0, 0.5, 0.8066], ["S", "2h", 0.5, 0.3367, 0.2687]], "relaxed_in": "r²SCAN", "starting_structure": "a calculated one, made by putting other elements into a structure from the Materials Project or the Crystallography Open Database and relaxing it with the learned potential PET-OMat"}, "ground_state": {"method": "r²SCAN", "program": "dft", "energy_above_hull_meV_per_atom": 25, "magnetic_order": "none"}, "notes_on_the_results": {"notes": ["Those differ slightly, which adds to the error of any difference between the runs, and can by itself fail a check.", "The field's k-mesh was a little too coarse. So HSE06's response is corrected by two thirds of the change that r²SCAN shows from that mesh to a converged one, since HSE06's electronic permittivity changed by about that share in our tests. Uncorrected, the mean electronic permittivity is 5.81."]}, "run_times": {"this_property": ["HSE06 single point (11 atoms, 24 k-points): 10 s on 16 vCPUs (AMD EPYC).", "HSE06 DFPT permittivity and Born charges with their ground state (11 atoms, 24 k-points): 12 min on 16 vCPUs (AMD EPYC).", "r²SCAN DFPT permittivity and Born charges with their ground state (11 atoms, 24 k-points): 96 s on 4 vCPUs (AMD EPYC).", "r²SCAN DFPT permittivity and Born charges with their ground state (11 atoms, 64 k-points, further k-points of its own for the field's response): 61 s on 4 vCPUs (AMD EPYC 9R45).", "Together these used 3.5 vCPU-hours."]}}